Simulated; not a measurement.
{"formula": "AgGaO2", "space_group": "R-3m", "property": "point defect", "of": {"defect": "interstitial Ag"}, "method": {"name": "DD-RSH-CAM supercell at one k-point, with the atoms relaxed from where r²SCAN left them after a search in PBEsol, and corrected for its size", "program": "VASP 6.6.1, with our DFT code for the band gap and the permittivities, and pydefect 0.10.1 for the correction", "known_error": "This sort of defect wasn't checked systematically, but donors' levels deeper than 0.1 eV were 0.4 eV from measured ones on average, and anion vacancies' 0.2 eV; those tests had no relaxation in the hybrid."}, "notes": ["Charges from +3 to −1 were calculated, in a supercell of 72 atoms whose images lie 9.7 Å apart. There, at one mean-value k-point, away from Γ, VASP relaxed 15 defect structures with PBEsol, and then, with r²SCAN, the best at each charge that the defect held. A relaxation stops, often at its first step in the second functional, once it is predicted to gain under 4 meV more in the first or 8 meV in the second, and that gain is counted. One that runs out of steps may have up to 50 meV left. The size correction (after Kumagai and Oba) uses a static permittivity of 8.3 to 11.8 by axis.", "Where Ag has a partly filled d or f shell, its levels are less sure, since its starting structures and spins come from semilocal functionals, and a hybrid too can misplace such a shell.", "Each charge's spin was chosen at a k-point that splits degenerate levels, and in PBEsol unless another came close there, so a higher one may be the true one. Only its likeliest places were calculated, so a lower one may have been missed. Only the nearest neighbours are listed, so longer bonds may be left out.", "In our tests on nine oxides of Zn, Cd or main-group metals, DD-RSH-CAM's gap was always wider than the measured one, by 0.7 eV on average. So this gap may be too wide, and levels may lie nearer one edge or both than is given.", "The remaining notes are on the crystal's structure and ground state.", "r²SCAN puts Cu's and Ag's filled d levels too high, so such a compound's gap is typically 0.8 to 1.5 eV too narrow, and can close."], "caution": "Some of these results are doubtful; see the notes after them.", "structure": {"cell": {"a": 2.984, "c": 18.626}, "sites": [["Ag", "3a", 0, 0, 0], ["Ga", "3b", 0, 0, 0.5], ["O", "6c", 0, 0, 0.1128]], "relaxed_in": "r²SCAN", "starting_structure": "a calculated one from the Open Quantum Materials Database"}, "values": {"host_band_gap_eV": 2.64, "stable_charges": [1, 0], "transition_levels": [{"charges": "+1/0", "above_valence_band_eV": null, "below_conduction_band_eV": null}]}, "ground_state": {"method": "r²SCAN", "program": "our DFT code", "energy_above_hull_meV_per_atom": 0, "magnetic_order": "none"}, "notes_on_the_results": {"notes": ["VASP then relaxed the perfect cell and three of the defect's structures in DD-RSH-CAM, on the same lattice. The perfect cell's atoms moved by up to 0.01 Å, which gained 0.06 eV, and the defect's structures were given the same moves beforehand. The valence-band top is the perfect cell's highest level, moved by r²SCAN's step from its k-point to the true top. The gap of 2.64 eV is DD-RSH-CAM's by our DFT code on r²SCAN's structure, plus the 0.01 eV by which relaxing widened it at the cell's k-point. DD-RSH-CAM's share of exact exchange falls from 100% at short range to 18% at long range, which is the inverse of the crystal's electronic permittivity, and is half way between at 0.3 Å.", "A carrier that is widely spread in r²SCAN isn't shown to be localised in the hybrid. In so small a cell its exchange with itself and the size correction then make its level too deep, so that isn't settled.", "With r²SCAN, VASP also ran the states that are stable or nearly so in a larger supercell, of 140 atoms whose images lie 12.9 Å apart, but at a charge of 0, a carrier that was held in the first cell didn't stay localised there. So they all keep the first cell's energies, of which that state's is less sure than usual.", "As the Fermi level rises through the gap, the defect's charge goes from +1 to 0. (+1/0) isn't settled, and came out 2.59 eV above the valence-band top and 0.05 eV below the conduction-band bottom. No negative state was found to be stable in the gap (though the crossing (0/−1) lies only 0.34 eV inside the conduction band).", "Counting from the valence-band top, the study from r²SCAN's energies, in HSE06's gap of 2.0 eV, has (+1/0) shallow, about 0.044 eV from the conduction-band bottom by a hydrogen-like model.", "At a charge of +1, it has 1 O at 2.16 Å and 3 Ag at 2.47 to 2.55 Å, and one Ag atom has moved 1.3 Å away from it. At a charge of 0, with one unpaired electron and 38% of the atoms' spin on four Ag, it has 3 O at 2.29 to 2.33 Å and 3 Ag at 2.51 Å, and 3 Ag atoms have moved 0.7 Å away from it.", "The defect's own relaxation in DD-RSH-CAM gained 0.02 eV at +1, 0.07 eV at 0 and 0.14 eV at −1."]}, "run_times": {"this_property": ["Our DFT code, r²SCAN DFPT permittivity and Born charges with their ground state (4 atoms, 432 k-points, further k-points of its own for the field's response): 16 s on 4 vCPUs (AMD EPYC).", "Our DFT code, RPA@r²SCAN dielectric matrix at one q-point with its ground state (4 atoms, 16 k-points, 430 empty bands, 150 eV screening cutoff): 4 s on 4 vCPUs (AMD EPYC).", "Our DFT code, DD-RSH-CAM single point (4 atoms, 432 k-points): 18 s on 16 vCPUs (AMD EPYC).", "Our DFT code, DD-RSH-CAM's screened stand-in single point with band energies (4 atoms, 432 k-points, bands at 1 k-point): 33 s on 16 vCPUs (AMD EPYC).", "Our DFT code, r²SCAN single point (4 atoms, 256 k-points): 5 s on 4 vCPUs (AMD EPYC).", "Our DFT code, HSE06 single point with band energies (4 atoms, 432 k-points, bands at 1 k-point): 19 s on 16 vCPUs (AMD EPYC).", "Our DFT code, r²SCAN single point with band energies (4 atoms, 400 k-points, bands at 4 k-points): 6 s on 4 vCPUs (AMD EPYC).", "Our DFT code, r²SCAN DFPT Γ-point phonons, permittivity and Born charges with their ground state (4 atoms, 432 k-points, further k-points of its own for the field's response): 28 s on 4 vCPUs (AMD EPYC).", "pydefect, finite-size charge corrections, 17 runs: 2 s each on 4 vCPUs (Intel Xeon), summing to 34 s.", "Its runs, timed or not, include those on the perfect crystal, and the semilocal search for the defect's structures."]}}